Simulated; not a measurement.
{"formula": "LiAg2SbCl6", "space_group": "R3", "property": "band gap", "method": {"name": "HSE06, without phonons or spin–orbit coupling, but for the values that name the coupling", "program": "dft"}, "notes": ["HSE06's band edges were sought on its k-mesh, at points where the ground state's bands lie at or near their edges, and where its own levels pointed to a narrower gap. So a place that symmetry doesn't fix is usually taken from those bands, and is only rough.", "The change that spin–orbit coupling makes to the gap is from HSE06 made self-consistent with it.", "Coordinates of k are in the reciprocal axes of the conventional cell."], "caution": "The crystal's structure or ground state is in some doubt; see the notes after the results.", "structure": {"cell": {"a": 6.811, "c": 17.917}, "sites": [["Li", "3a", 0, 0, 0], ["Ag", "3a", 0, 0, 0.2053], ["Ag", "3a", 0, 0, 0.7143], ["Sb", "3a", 0, 0, 0.5034], ["Cl", "9b", 0.0119, 0.6425, 0.2589], ["Cl", "9b", 0.0202, 0.3753, 0.7561]], "relaxed_in": "r²SCAN", "starting_structure": "a calculated one from the Alexandria database"}, "values": {"band_gap_eV": 4.03, "gap_type": "indirect", "valence_top_at": "zone-boundary point k = (0, 0.5, 1)", "conduction_bottom_at": "near k = (0, 0, 0.67)", "least_direct_gap_eV": 4.18, "least_direct_gap_at": "zone-boundary point k = (0, 0.5, 1)", "band_gap_with_spin_orbit_eV": 3.79, "least_direct_gap_with_spin_orbit_eV": 3.96}, "ground_state": {"method": "r²SCAN", "program": "dft", "energy_above_hull_meV_per_atom": 42, "band_gap_eV": 3.34, "band_gap_with_spin_orbit_eV": 3.09, "magnetic_order": "none"}, "notes_on_the_results": {"notes": ["The remaining notes are on the crystal's structure and ground state.", "The crystal's relaxation moved far from the starting structure."], "on_the_method": {"known_error": "In our tests on ten ionic halides to which it gave 4 to 6 eV, HSE06 was 1.1 to 2.6 eV narrower than the measured band gap."}}, "run_times": {"this_property": ["HSE06 single point with band energies, 2 runs (10 atoms): 22 s (16 k-points, bands at 3 k-points) and 30 s (3×3×3 k-mesh, bands at 6 k-points) on 16 vCPUs (Intel Xeon).", "HSE06+SOC single point with band energies (10 atoms, 16 k-points, bands at 3 k-points): 3.3 min on 16 vCPUs (Intel Xeon).", "Together these used 67 vCPU-minutes."]}}